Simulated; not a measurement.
{"title": "The residual resistivity of Al (fcc) with Hf on sites of Al, 2.9 for each 100 of all its sites", "composition, at.%": {"Al": 97.1, "Hf": 2.9}, "the perfect crystal": "Al (fcc), Fm-3m (225)", "series": ["The residual resistivity of Al (fcc) with Hf on sites of Al", "The residual resistivity of Al (fcc) with defects, about 3 for each 100 of all the crystal's sites", "The residual resistivity of metals with Hf on sites of the host, about 3 for each 100 of all the crystal's sites"], "method": "The Kubo–Greenwood formula, summed by our own script on the levels and velocities of plane-wave PAW DFT in VASP 6.6.1, in r²SCAN, PBEsol and LDA, all on structures that PBEsol relaxed at 400 eV on 2×2×2 k-points. Each method has one self-consistent run on each cell, on 8 other inequivalent k-points, at 400 eV, with a Gaussian smearing of 0.1 eV and the PBE PAW datasets Al and Hf_pv. The runs have no spin, and no moments were tried. A periodic cell conducts perfectly by itself, so each one's conductivity, as a mean over directions, was summed with an added scattering rate η of 0.1 to 0.5 eV (a Lorentzian's half width), and fitted to 1/(ρ + aη) + cη. The result is the cells' mean ρ, and the extrapolation is our own. The atoms are at rest, so it leaves out phonons, as well as grain boundaries, surfaces, spin–orbit coupling and localisation beyond the cell.", "structures found by": "Three supercells of different shapes each had 208 Al sites. In each, 6 random Al atoms were replaced by Hf. Each cell was shaken and relaxed on the learned potential PET-MAD, and PBEsol then relaxed its atoms and its cell. The disorder is frozen in, and wasn't annealed. We didn't calculate whether the crystal would hold so much, or would hold it in this form, so a real film may instead have other defects, clusters or a second phase.", "our tests": "We compared about 680 of our results with about 3 defects for each 100 sites, in PBEsol, with the dilute limit by another method and program, which they needn't match exactly. In hosts with ample carriers, about 530 defects with no spin gave a median of 0.99 times that limit, with four fifths between 0.78 and 1.22 times, and all between 0.3 and 2.5. Another 70 weak scatterers, whose limit is under 5 µΩ·cm, gave 0.8 to 2.3 times, and 34 that were run with spin 0.2 to 1.9. In semimetals and other hosts with few carriers, 46 gave 0.1 to 3.3 times. That leaves out the cases that we call unresolved and ten whose guests lay in another place, and no larger amount was compared. The functionals share these errors, so their spread is no bound on them.", "lab check": "This method narrowly passed its lab check on crystals. r²SCAN (or PBEsol, for three with moments) was off by a factor of 1.32 on average, where our limit for passing is 1.35, against the measured residual resistivities of 21 crystals with 2 to 26% of vacancies or solutes. It gave 0.6 to 1.3 times the measured value, but 3.5 times for one nitride whose perfect crystal is unstable. It put in the right order all ten pairs that differ only in amount, and whose measured values differ by over 20%. None had interstitials or exchanged atoms, and none was of NiAl, TiN, Ru, Mo, Rh or Ir.", "results": {"r²SCAN": {"the residual resistivity, in µΩ·cm": 13.4, "the same from each cell alone, µΩ·cm": [13.3, 13.4, 13.5], "the same from η of 0.2 to 0.6 eV, µΩ·cm": 14.2, "the same for the perfect crystal, which should give zero, µΩ·cm": 0.0, "states at the Fermi level, per eV and atom": 0.4, "the perfect crystal's states there": 0.41}, "PBEsol": {"the residual resistivity, in µΩ·cm": 13.1, "the same from each cell alone, µΩ·cm": [12.9, 12.8, 13.6], "the same from η of 0.2 to 0.6 eV, µΩ·cm": 13.9, "the same for the perfect crystal, which should give zero, µΩ·cm": 0.1, "states at the Fermi level, per eV and atom": 0.42, "the perfect crystal's states there": 0.43}, "LDA": {"the residual resistivity, in µΩ·cm": 13.1, "the same from each cell alone, µΩ·cm": [12.8, 12.7, 13.6], "the same from η of 0.2 to 0.6 eV, µΩ·cm": 13.8, "the same for the perfect crystal, which should give zero, µΩ·cm": 0.1, "states at the Fermi level, per eV and atom": 0.42, "the perfect crystal's states there": 0.42}}, "the methods' range, as % of their mean": 2, "the resistivity over the number of defects for each 100 of all the sites, µΩ·cm": {"r²SCAN": 4.6, "PBEsol": 4.5, "LDA": 4.5}, "each element's rough share of the states at the Fermi level within the atoms' spheres, in r²SCAN, %": {"Al": 81, "Hf": 19}, "the relaxed cells, in PBEsol": {"density, g/cm³": 3.18, "the perfect crystal's density, g/cm³": 2.76, "swelling over the perfect crystal with as many sites, % by volume (unsure by 0.5 points or more)": 0.9, "the largest principal strain of any cell against the perfect crystal, at equal volumes, % (unsure by up to 2 points)": 0.5, "rms move of the atoms from their sites, Å": 0.03, "shortest and typical distance from an atom of the first element to the nearest of the second, Å": {"Hf–Hf": [2.92, 4.48], "Hf–Al": [2.82, 2.84], "Al–Al": [2.79, 2.82]}}, "the first cell": {"vectors, Å": [[4.039, -10.052, 10.057], [4.034, -8.068, -12.094], [14.113, 6.033, 0.011]], "atoms, Å": [["Al", 18.12, -4.01, -10.09], ["Al", 18.15, -6.05, -8.04], ["Al", 18.15, -8.06, -6.05], ["Al", 16.13, -12.08, -4.04], ["Al", 18.14, -10.06, -4.05], ["Al", 20.17, -8.06, -4.05], ["Al", 16.12, -14.09, -2.02], ["Al", 18.12, -12.07, -2.03], ["Al", 20.15, -10.05, -2.04], ["Al", 12.07, -6.06, -10.04], ["Al", 14.09, -4.05, -10.07], ["Al", 16.09, -2.01, -10.09], ["Al", 10.09, -10.08, -8.08], ["Al", 12.09, -8.07, -8.07], ["Al", 14.11, -6.05, -8.05], ["Al", 16.12, -4.04, -8.05], ["Al", 10.09, -12.07, -6.06], ["Al", 12.11, -10.06, -6.07], ["Al", 14.12, -8.06, -6.05], ["Al", 16.13, -6.06, -6.03], ["Al", 18.13, -4.06, -6.03], ["Al", 10.07, -14.07, -4.05], ["Al", 12.1, -12.06, -4.05], ["Al", 14.12, -10.06, -4.05], ["Al", 16.13, -8.07, -4.03], ["Al", 18.15, -6.07, -4.03], ["Al", 10.02, -16.06, -2.02], ["Al", 12.09, -14.08, -2.03], ["Al", 14.12, -12.06, -2.04], ["Al", 16.12, -10.07, -2.02], ["Al", 18.14, -8.06, -2.03], ["Al", 16.12, -12.08, -0.01], ["Al", 18.13, -10.05, -0.03], ["Al", 20.17, -8.04, -0.02], ["Al", 6.01, -8.04, -10.05], ["Al", 8.04, -5.99, -10.05], ["Al", 10.07, -4.03, -10.07], ["Al", 6.03, -10.09, -8.04], ["Al", 8.06, -8.07, -8.06], ["Al", 10.05, -6.05, -8.03], ["Al", 12.09, -4.05, -8.04], ["Al", 14.11, -2.02, -8.07], ["Al", 16.13, -0.01, -8.07], ["Al", 6.07, -12.09, -6.05], ["Al", 8.07, -10.08, -6.03], ["Al", 10.07, -8.08, -6.05], ["Al", 12.09, -6.07, -6.05], ["Al", 14.12, -4.06, -6.04], ["Al", 16.13, -2.06, -6.05], ["Al", 8.07, -12.08, -4.03], ["Al", 10.09, -10.07, -4.03], ["Al", 12.11, -8.06, -4.04], ["Al", 14.11, -6.06, -4.01], ["Al", 16.13, -4.06, -4.02], ["Al", 8.06, -14.08, -2.04], ["Al", 10.09, -12.07, -2.03], ["Al", 12.1, -10.06, -2.04], ["Al", 14.12, -8.06, -2.03], ["Al", 16.13, -6.06, -2.01], ["Al", 18.14, -4.05, -2.02], ["Al", 8.04, -16.09, -0.04], ["Al", 10.08, -14.06, -0.01], ["Al", 12.1, -12.06, -0.02], ["Al", 14.12, -10.06, -0.02], ["Al", 16.13, -8.06, 0.0], ["Al", 18.15, -6.05, 0.01], ["Al", 14.12, -12.08, 2.01], ["Al", 16.13, -10.07, 2.0], ["Al", 18.16, -8.06, 2.0], ["Al", 4.01, -8.06, -8.08], ["Al", 6.05, -6.05, -8.05], ["Al", 8.05, -4.02, -8.04], ["Al", 6.06, -8.07, -6.04], ["Al", 8.07, -6.04, -6.02], ["Al", 10.08, -4.04, -6.04], ["Al", 12.09, -2.03, -6.04], ["Al", 14.11, -0.02, -6.05], ["Al", 6.06, -10.08, -4.03], ["Al", 8.08, -8.06, -4.01], ["Al", 10.09, -6.05, -4.03], ["Al", 12.11, -4.04, -4.04], ["Al", 14.11, -2.04, -4.04], ["Al", 6.05, -12.07, -2.03], ["Al", 8.07, -10.08, -2.02], ["Al", 10.09, -8.05, -2.02], ["Al", 12.11, -6.04, -2.02], ["Al", 14.12, -4.04, -2.02], ["Al", 16.13, -2.05, -2.0], ["Al", 8.07, -12.07, -0.02], ["Al", 10.09, -10.07, -0.01], ["Al", 12.1, -8.05, -0.02], ["Al", 14.12, -6.05, 0.0], ["Al", 16.13, -4.05, 0.01], ["Al", 8.07, -14.09, 1.99], ["Al", 10.08, -12.08, 2.01], ["Al", 12.1, -10.07, 1.99], ["Al", 14.12, -8.06, 1.99], ["Al", 16.15, -6.06, 2.02], ["Al", 18.15, -4.05, 2.02], ["Al", 14.1, -10.06, 4.01], ["Al", 16.14, -8.07, 4.01], ["Al", 18.16, -6.05, 4.04], ["Al", 4.05, -6.07, -6.07], ["Al", 6.05, -4.03, -6.02], ["Al", 8.06, -2.02, -6.03], ["Al", 4.04, -8.09, -4.05], ["Al", 6.06, -6.05, -4.02], ["Al", 8.09, -4.03, -4.01], ["Al", 10.08, -2.03, -4.03], ["Al", 12.09, -0.01, -4.05], ["Al", 14.14, 2.01, -4.04], ["Al", 6.05, -8.07, -2.02], ["Al", 8.08, -6.04, -2.01], ["Al", 10.11, -4.04, -2.02], ["Al", 12.12, -2.01, -2.04], ["Al", 14.13, 0.0, -2.01], ["Al", 6.05, -10.07, -0.02], ["Al", 8.07, -8.06, 0.0], ["Al", 10.09, -6.05, 0.0], ["Al", 12.13, -4.04, -0.02], ["Al", 14.13, -2.02, 0.01], ["Al", 16.15, -0.05, 0.04], ["Al", 6.07, -12.08, 1.99], ["Al", 8.07, -10.07, 2.0], ["Al", 10.08, -8.05, 1.99], ["Al", 12.1, -6.05, 1.99], ["Al", 14.12, -4.05, 2.01], ["Al", 16.14, -2.05, 2.04], ["Al", 8.08, -12.07, 4.02], ["Al", 10.08, -10.06, 4.01], ["Al", 12.08, -8.06, 4.0], ["Al", 14.11, -6.05, 4.0], ["Al", 16.13, -4.04, 4.03], ["Al", 14.12, -8.04, 5.99], ["Al", 16.13, -6.05, 6.02], ["Al", 18.15, -4.02, 6.05], ["Al", 2.05, -4.03, -6.04], ["Al", 4.04, -4.03, -4.01], ["Al", 6.07, -2.02, -4.02], ["Al", 8.07, -0.01, -4.03], ["Al", 4.04, -6.09, -2.02], ["Al", 6.08, -4.05, -2.0], ["Al", 8.1, -2.02, -2.0], ["Al", 10.11, -0.01, -2.03], ["Al", 12.11, 2.0, -2.06], ["Al", 14.09, 4.03, -2.01], ["Al", 4.03, -8.09, 0.0], ["Al", 6.06, -6.07, 0.0], ["Al", 8.09, -4.03, 0.0], ["Al", 10.14, -2.02, -0.01], ["Al", 12.14, -0.01, -0.02], ["Al", 14.13, 2.01, -0.03], ["Al", 6.06, -8.08, 2.01], ["Al", 8.07, -6.04, 2.0], ["Al", 10.1, -4.04, 2.01], ["Al", 12.12, -2.03, 1.99], ["Al", 14.14, -0.02, 2.03], ["Al", 6.08, -10.07, 4.01], ["Al", 8.07, -8.04, 4.01], ["Al", 10.09, -6.05, 4.01], ["Al", 12.11, -4.04, 4.02], ["Al", 14.12, -2.02, 4.01], ["Al", 16.15, -0.02, 4.04], ["Al", 6.07, -12.04, 6.05], ["Al", 8.08, -10.04, 6.04], ["Al", 10.07, -8.04, 6.03], ["Al", 12.1, -6.01, 6.01], ["Al", 14.1, -4.01, 6.03], ["Al", 16.12, -2.01, 6.03], ["Al", 14.14, -6.01, 8.02], ["Al", 16.11, -4.01, 8.04], ["Al", 2.04, -4.05, -2.02], ["Al", 6.06, 0.04, -1.98], ["Al", 4.05, -4.12, 0.0], ["Al", 6.1, -1.99, 0.02], ["Al", 8.09, 0.0, 0.01], ["Al", 10.09, 2.02, -0.01], ["Al", 12.07, 4.03, -0.03], ["Al", 4.06, -6.09, 2.04], ["Al", 6.08, -4.04, 2.0], ["Al", 8.1, -1.99, 2.01], ["Al", 10.09, 0.0, 2.02], ["Al", 4.04, -8.08, 4.04], ["Al", 6.07, -6.04, 4.02], ["Al", 8.08, -4.01, 4.01], ["Al", 10.11, -2.01, 4.02], ["Al", 12.11, -0.01, 4.03], ["Al", 6.05, -8.03, 6.03], ["Al", 8.07, -6.0, 6.02], ["Al", 10.09, -4.01, 6.05], ["Al", 12.1, -2.0, 6.04], ["Al", 6.01, -10.03, 8.05], ["Al", 8.04, -7.98, 8.04], ["Al", 10.08, -6.0, 8.04], ["Al", 1.95, -2.01, 0.0], ["Al", 6.06, 2.04, 0.01], ["Al", 2.0, -4.07, 2.02], ["Al", 6.04, 0.01, 2.02], ["Al", 4.05, -4.05, 4.03], ["Al", 4.03, -6.04, 6.05], ["Al", 4.01, -8.04, 8.04], ["Al", 22.14, -12.08, -2.03], ["Hf", 16.14, -0.04, -4.03], ["Hf", 12.14, -8.02, 8.03], ["Hf", 4.06, -2.02, -1.96], ["Hf", 12.11, 2.01, 2.0], ["Hf", 3.98, 0.11, 0.03], ["Hf", 4.0, -2.06, 2.0]]}, "run_times": ["relaxations with the learned potential PET-MAD, and not DFT, 4 runs (208 atoms): 49 to 63 s each on 4 vCPUs (AMD EPYC).", "PBEsol relaxation, in VASP, 4 runs (208 atoms): 243 to 1,076 s each on 32 vCPUs (AMD EPYC, Intel Xeon).", "r²SCAN single point with optical matrix elements, in VASP, 6 runs (208 atoms): 614 to 2,167 s each on 32 vCPUs (AMD EPYC).", "PBEsol single point with optical matrix elements, in VASP, 6 runs (208 atoms): 307 to 1,189 s each on 32 vCPUs (AMD EPYC, Intel Xeon).", "LDA single point with optical matrix elements, in VASP, 6 runs (208 atoms): 200 to 1,224 s each on 32 vCPUs (AMD EPYC, Intel Xeon)."]}